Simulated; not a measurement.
{"formula": "Ba3CaSb2O6", "space_group": "P-3m1", "property": "Mössbauer parameters", "of": {"nucleus": "121Sb"}, "method": {"name": "r²SCAN", "program": "dft", "known_error": "In our tests its isomer shifts missed 16 measured ones by 0.5 mm/s on average, and its quadrupole couplings missed 83 measured ones of various elements, three of them Sb's, by 10% in the median."}, "notes": ["The parameters are for atoms at rest. Velocities are for the γ ray of 37.13 keV. The coupling is eQVzz, for the ground level's tabulated quadrupole moment Q of −543 mb (Stone, IAEA, INDC(NDS)-0833, 2021).", "The isomer shift is against InSb, from the density at the nucleus by a straight line that is fitted to the measured shifts of 16 sites. In our tests that line put InSb itself at +0.47 mm/s, and not at zero. How well it ranks similar crystals hasn't been tested.", "Spin–orbit coupling is left out, which can move the gradients at and beside Sb. In our tests it moved some heavy elements' by next to nothing, and Bi's in Bi₂Se₃ by over half."], "structure": {"cell": {"a": 6.008, "c": 7.087}, "sites": [["Ba", "1a", 0, 0, 0], ["Ba", "2d", "1/3", "2/3", 0.3593], ["Ca", "1b", 0, 0, 0.5], ["Sb", "2d", "1/3", "2/3", 0.8558], ["O", "6i", 0.1772, 0.8228, 0.6903]], "relaxed_in": "r²SCAN", "starting_structure": "a calculated one from the Alexandria database"}, "values": {"sites": {"Sb": {"isomer_shift_mm_per_s": 0.98, "quadrupole_coupling_mm_per_s": 9.11, "Vzz_1e21_V_per_m2": -20.8, "asymmetry": 0, "Vzz_axis": "along c"}}}, "ground_state": {"method": "r²SCAN", "program": "dft", "energy_above_hull_meV_per_atom": 81, "magnetic_order": "none"}, "notes_on_the_results": {"notes": ["By Löwdin's projections, Sb's valence shell holds 1.40 s and 2.36 p electrons, of which the p orbital along the axis of Vzz holds 0.89 electrons, and the two across it 0.74 each on average. These counts move charge from anions to cations, so they compare only between sites with like neighbours, and to about 0.03 electron. In our tests an imbalance of under 0.2 electron followed the gradient poorly. In a few test crystals an s electron was worth about −19 mm/s of shift, and a p electron +1."]}, "run_times": {"this_property": ["r²SCAN single point with electric field gradients (12 atoms, 972 k-points): 6 s on 16 vCPUs (AMD EPYC).", "r²SCAN single point with electric field gradients (12 atoms, 448 k-points): 24 s on 4 vCPUs (Intel Xeon).", "r²SCAN single point (12 atoms, 448 k-points): 43 s on 4 vCPUs (Intel Xeon).", "Together these used 6.1 vCPU-minutes."]}}